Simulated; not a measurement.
{"formula": "KCdSbTe3", "space_group": "P2_1/m", "property": "Bader charges", "method": {"name": "r²SCAN+rVV10, with Bader's analysis of the density", "program": "our DFT code", "known_error": "In our tests on over 100 crystals, our DFT code's and VASP's mean charges of an element differed by 0.01 e in the median, and by about 0.3 e at most, in perchlorates, where our DFT code's match a calculation with all the electrons."}, "notes": ["Sites are numbered by element in the order of the structure's list, and are given only where an element's atoms differ by 0.05 e or more.", "A Bader charge is not an oxidation state: in a salt it's usually smaller, and in an alloy it also counts how the atoms share the space.", "Our own script averages the atoms' charges, and gives any maximum of the density on a bond between two like atoms of a non-metal or metalloid to those atoms.", "The values leave out spin–orbit coupling.", "The remaining notes are on the crystal's structure and ground state.", "The gap in r²SCAN+rVV10 is typically 20 to 30% too narrow, by our tests.", "With spin–orbit coupling a gap in r²SCAN+rVV10 is usually too narrow, so it needn't be nearer the real one than the gap without."], "values": {"mean_charges_e": {"K": 0.81, "Cd": 0.53, "Sb": 0.69, "Te": -0.67}, "charges_of_unlike_sites_e": {"Te1": -0.67, "Te2": -0.6, "Te3": -0.75}, "mean_basin_volumes_Å3": {"K": 22.9, "Cd": 22.3, "Sb": 25.5, "Te": 45.5}}, "structure": {"cell": {"a": 9.371, "b": 4.481, "c": 10.454, "beta": 105.47}, "sites": [["K", "2e", 0.2031, 0.25, 0.2513], ["Cd", "2e", 0.0865, 0.25, 0.6126], ["Sb", "2e", 0.6711, 0.25, 0.1236], ["Te", "2e", 0.108, 0.25, 0.8869], ["Te", "2e", 0.5491, 0.25, 0.8432], ["Te", "2e", 0.77, 0.25, 0.4689]], "relaxed_in": "r²SCAN+rVV10", "starting_structure": "a calculated one from the Alexandria database"}, "ground_state": {"method": "r²SCAN+rVV10", "program": "our DFT code", "energy_above_hull_meV_per_atom": 6, "magnetic_order": "none"}, "notes_on_the_results": {"notes": ["The basins leave out 2% of the cell, where the density is under 0.001 electrons per bohr³."]}, "run_times": {"this_property": ["Our DFT code, r²SCAN+rVV10 single point with Bader charges (12 atoms, 100 k-points): 14 s on 16 vCPUs (AMD EPYC)."]}}